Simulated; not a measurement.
{"material": "amorphous SiO₂/largely crystalline HfO₂ with an oxide layer of 75% Dy and 25% Lu", "family": "dipole layers between amorphous silica and largely crystalline hafnia", "design": {"dopant": "Dy", "codopant": "Lu", "share": 25}, "added_cations_1e14_per_cm2": {"Dy": 5.44, "Lu": 1.81}, "method": "Learned potentials made this structure. NEP89 quenched the two films, and PET-MAD relaxed them, and then, with every mass set to 25 u, melted the middle of the stack at 5000 K, held it at 3200 K for 4.5 ps, cooled it to 1400 K in 9 ps and then to 100 K, and relaxed it. r²SCAN in our DFT code at 500 eV (PAW, Γ point, dipole correction) then relaxed it for up to 12 steps, towards 0.12 eV/Å. Atoms tagged 0 stayed where the potentials put them, and those tagged 2 moved as one body. The undoped stacks' and crystalline oxides' values were calculated beforehand in our DFT code, with the same PAW files. A threshold shift is the vacuum step of a blank, which is the same stack with a layer of HfO₂, less this stack's. The learned potential is poor for open 4f shells, so it melted Y in place of Dy, and only the DFT relaxation tells the two apart. There Dy is trivalent, with its 4f electrons held in the core, so their levels are left out of the gap.", "check_against_measurements": "This method missed its check: for six elements, differences between mean shifts were 0.32 V off, where 0.25 was allowed and predicting no change gives 0.44. That supports a large change's direction, and not its size. The other quantities are unchecked. Measured with Dy alone, in other stacks: about −0.25 V from a 1 nm cap, of which an unknown share reached the interface (Van Elshocht et al., Journal of Vacuum Science and Technology B 27, 209, 2009). No measured shift was compared for Lu.", "limits": "There is no silicon channel, gate metal or fixed charge, and the layer was put at the interface by hand. The potentials have no explicit long-range electrostatics. PET-MAD's energies favour large dipoles more than r²SCAN's do, so it probably exaggerates differences between layers. The slab's free faces can set its gap. The melt's height is fixed by an assumed volume for each oxide, which the added thickness mostly repeats.", "note": "This is one small glass. Its step scatters from glass to glass by 0.6 to 1.2 V, depending on the layer, so only the mean of many is a prediction. A state's shares are as our DFT code divides it among the atoms, and another division would give other shares.", "caution": "Some of these results are doubtful; see the notes after them.", "zero_of_the_shifts": "The blank only adds HfO₂ to HfO₂, which should shift nothing, yet its vacuum step lies 0.26 ± 0.05 V from that of the stack with no layer, for an unknown cause. So the zero of these shifts is unsure by about that much, and those from the blank were mostly more negative than the measured ones.", "threshold_shift_of_all_cells_V": {"mean": -0.38, "standard_error": 0.07, "cells": 128, "mean_from_the_stack_with_no_layer": -0.116}, "r2SCAN": {"vacuum_step_hafnia_less_silica_eV": -0.075, "slab_gap_eV": 4.167, "highest_filled_state_shares": {"O": 0.95, "Si": 0.0, "Hf": 0.05, "Dy": 0.0, "Lu": 0.0}, "lowest_empty_state_shares": {"O": 0.71, "Si": 0.16, "Hf": 0.03, "Dy": 0.06, "Lu": 0.03}, "threshold_shift_V": -1.29, "largest_force_left_eV_per_angstrom": 0.099, "dopants": {"Dy": {"effective_coordination_number": 5.18, "oxygen_bond_angstrom": 2.237, "share_of_its_oxygens_on_Si": 0.6, "share_of_its_oxygens_on_Hf": 0.48}, "Lu": {"effective_coordination_number": 4.47, "oxygen_bond_angstrom": 2.164, "share_of_its_oxygens_on_Si": 0.55, "share_of_its_oxygens_on_Hf": 0.27}}, "Si_O_Si_bridges": 39, "oxygens_on_one_Si": 18, "O_O_bonds": 0}, "structure_from_the_learned_potentials": {"cell_angstrom": [10.5, 10.5, 29.0], "elements": "O O O O O Si Si O Si Si Si Si O O O O O O Si O O O Si O Si Si O Si Si O O O O O O Si O O O O Si O O O O Si Si Si O O O Si Si Si O O O O O O O Si O O O Si O O Si Si O O Hf O O O Hf Hf O O O O Hf O O Hf O O Hf O Hf O O O Hf O O O O O Hf Hf O O O O O O O Hf O O O O O O O Hf Hf Hf Hf O O O O O Hf O O Hf Hf O O Hf Hf O O Hf Hf O Hf Hf O O O O O O Dy Dy Dy Dy Lu O O Lu Dy O O O O O O Dy", "tags": "00011101110100101100001110110011101000110001010010101100001001111000111112211211212111211122221112222112222221121112112221112222221211211211122111111111111111111111", "positions_angstrom": [[0.65, 7.372, 8.63], [7.923, 1.244, 8.858], [8.606, 9.774, 5.846], [4.113, 10.379, 15.646], [2.803, 10.312, 10.929], [7.427, 7.088, 9.983], [7.054, 9.508, 6.288], [6.296, 8.221, 10.223], [8.164, 2.827, 9.233], [10.04, 7.573, 14.824], [3.577, 5.791, 7.22], [3.52, 10.47, 12.377], [9.646, 9.429, 8.153], [1.666, 3.479, 5.294], [1.668, 6.927, 12.692], [0.365, 2.667, 7.392], [5.862, 0.319, 10.092], [3.616, 7.0, 10.69], [6.63, 6.561, 7.024], [2.725, 1.775, 6.915], [2.504, 6.864, 6.621], [7.392, 6.573, 8.468], [4.948, 1.161, 16.159], [10.372, 3.381, 12.74], [6.208, 4.488, 11.092], [6.426, 0.661, 8.596], [4.883, 9.219, 17.878], [9.96, 2.291, 11.618], [10.016, 9.482, 6.585], [9.395, 3.806, 5.521], [9.489, 2.877, 10.184], [7.144, 5.915, 11.079], [6.07, 8.635, 15.53], [0.58, 0.2, 6.402], [7.384, 9.434, 12.171], [1.262, 1.297, 7.405], [8.175, 3.65, 7.834], [7.003, 2.709, 5.594], [6.988, 3.394, 10.17], [4.853, 4.766, 10.271], [0.353, 3.848, 6.245], [1.536, 0.612, 8.833], [5.041, 6.431, 7.312], [4.879, 9.531, 12.114], [3.737, 4.37, 6.475], [3.109, 2.306, 14.168], [5.783, 1.675, 5.904], [3.136, 2.977, 5.91], [9.037, 1.334, 12.524], [4.432, 2.27, 5.177], [4.437, 2.352, 15.174], [7.929, 3.869, 6.247], [3.361, 5.452, 10.219], [1.356, 0.197, 10.354], [6.676, 9.743, 7.861], [6.801, 7.912, 6.118], [5.627, 1.62, 7.538], [6.175, 0.134, 5.462], [3.239, 9.367, 19.849], [0.434, 5.36, 6.862], [0.163, 8.031, 6.168], [10.138, 8.428, 9.334], [0.322, 9.402, 10.5], [0.778, 1.344, 11.31], [2.813, 9.493, 13.428], [0.928, 6.899, 7.074], [2.892, 5.455, 8.652], [7.207, 5.324, 6.137], [4.685, 8.934, 16.29], [6.191, 9.577, 11.099], [2.306, 4.654, 11.103], [6.53, 0.939, 16.266], [10.26, 2.671, 18.394], [1.448, 0.228, 21.81], [10.192, 8.333, 23.821], [8.164, 3.837, 18.46], [3.135, 7.851, 18.42], [3.195, 1.645, 22.294], [3.666, 1.489, 12.849], [8.568, 1.238, 18.001], [6.697, 0.275, 23.765], [8.958, 6.335, 17.9], [10.193, 6.893, 22.297], [1.447, 6.693, 18.234], [6.727, 6.167, 20.097], [8.576, 5.43, 19.669], [4.944, 8.008, 22.007], [0.483, 8.586, 13.967], [1.478, 0.014, 19.646], [6.03, 4.023, 12.598], [4.945, 9.481, 23.396], [8.456, 5.479, 21.811], [3.194, 0.275, 23.767], [8.441, 8.005, 22.009], [3.183, 2.758, 18.698], [3.169, 6.695, 20.19], [3.153, 4.188, 20.08], [6.691, 8.334, 23.823], [4.944, 2.759, 22.004], [6.696, 5.524, 23.766], [4.945, 4.23, 23.394], [1.449, 5.28, 19.682], [10.274, 9.375, 19.878], [10.197, 5.524, 23.771], [3.195, 5.526, 23.768], [3.195, 8.335, 23.821], [8.456, 0.228, 21.811], [1.447, 5.478, 21.812], [10.197, 0.273, 23.768], [3.37, 7.62, 12.523], [10.184, 6.692, 20.156], [8.445, 2.756, 22.008], [1.572, 3.878, 18.132], [4.517, 6.448, 18.033], [10.112, 5.981, 14.704], [1.444, 8.006, 22.01], [4.626, 6.542, 13.588], [10.259, 7.946, 18.376], [3.193, 6.896, 22.296], [6.692, 6.895, 22.297], [1.445, 9.48, 23.396], [10.236, 4.136, 19.835], [5.201, 3.672, 18.71], [9.701, 0.213, 14.98], [4.949, 0.232, 21.81], [10.197, 3.084, 23.818], [8.445, 9.479, 23.396], [6.693, 3.085, 23.82], [1.448, 2.756, 22.007], [1.447, 4.23, 23.396], [8.441, 10.435, 19.659], [3.197, 3.084, 23.82], [6.636, 3.631, 16.216], [4.869, 5.427, 19.651], [6.694, 1.646, 22.295], [1.492, 9.26, 17.932], [6.59, 1.409, 19.844], [8.448, 4.23, 23.395], [5.111, 10.349, 19.71], [1.472, 1.428, 18.178], [6.763, 2.524, 17.917], [10.196, 1.643, 22.294], [4.946, 5.481, 21.81], [3.227, 1.404, 20.152], [7.078, 5.787, 14.743], [6.715, 9.376, 20.064], [4.586, 1.49, 17.707], [8.516, 9.067, 18.119], [1.352, 4.942, 12.968], [8.098, 9.84, 16.224], [9.456, 9.74, 12.867], [8.463, 4.972, 16.227], [5.415, 4.504, 14.509], [9.846, 3.192, 16.353], [10.322, 8.205, 16.299], [10.239, 2.156, 14.621], [1.631, 9.637, 15.567], [1.812, 1.525, 14.767], [8.569, 8.25, 14.4], [3.294, 8.109, 16.182], [8.935, 7.725, 10.178], [10.179, 1.408, 20.109], [2.968, 3.886, 13.989], [6.612, 7.506, 13.715]]}, "structure_after_r2SCAN": {"cell_angstrom": [10.5, 10.5, 29.0], "elements": "O O O O O Si Si O Si Si Si Si O O O O O O Si O O O Si O Si Si O Si Si O O O O O O Si O O O O Si O O O O Si Si Si O O O Si Si Si O O O O O O O Si O O O Si O O Si Si O O Hf O O O Hf Hf O O O O Hf O O Hf O O Hf O Hf O O O Hf O O O O O Hf Hf O O O O O O O Hf O O O O O O O Hf Hf Hf Hf O O O O O Hf O O Hf Hf O O Hf Hf O O Hf Hf O Hf Hf O O O O O O Dy Dy Dy Dy Lu O O Lu Dy O O O O O O Dy", "tags": "00011101110100101100001110110011101000110001010010101100001001111000111112211211212111211122221112222112222221121112112221112222221211211211122111111111111111111111", "positions_angstrom": [[0.65, 7.372, 8.63], [7.923, 1.244, 8.858], [8.606, 9.774, 5.846], [4.121, 10.437, 15.466], [2.847, 10.434, 10.911], [7.422, 7.111, 9.975], [7.054, 9.508, 6.288], [6.285, 8.241, 10.2], [8.172, 2.831, 9.224], [10.063, 7.654, 14.589], [3.577, 5.791, 7.22], [3.569, 10.529, 12.366], [9.646, 9.429, 8.153], [1.666, 3.479, 5.294], [1.692, 6.971, 12.589], [0.365, 2.667, 7.392], [5.814, 0.351, 10.06], [3.656, 7.044, 10.631], [6.63, 6.561, 7.024], [2.725, 1.775, 6.915], [2.504, 6.864, 6.621], [7.392, 6.573, 8.468], [4.959, 1.156, 16.095], [10.434, 3.444, 12.62], [6.212, 4.506, 11.072], [6.426, 0.661, 8.596], [4.922, 9.208, 17.602], [9.936, 2.35, 11.557], [10.016, 9.482, 6.585], [9.395, 3.806, 5.521], [9.543, 2.9, 10.09], [7.134, 5.956, 11.09], [6.056, 8.684, 15.225], [0.58, 0.2, 6.402], [7.416, 9.522, 12.054], [1.262, 1.297, 7.405], [8.175, 3.65, 7.834], [7.003, 2.709, 5.594], [7.022, 3.419, 10.168], [4.884, 4.798, 10.218], [0.353, 3.848, 6.245], [1.536, 0.612, 8.833], [5.041, 6.431, 7.312], [4.894, 9.556, 12.074], [3.737, 4.37, 6.475], [3.129, 2.357, 14.15], [5.783, 1.675, 5.904], [3.136, 2.977, 5.91], [8.917, 1.497, 12.457], [4.432, 2.27, 5.177], [4.332, 2.435, 15.3], [7.929, 3.869, 6.247], [3.388, 5.484, 10.213], [1.372, 0.192, 10.354], [6.676, 9.743, 7.861], [6.801, 7.912, 6.118], [5.627, 1.62, 7.538], [6.175, 0.134, 5.462], [3.286, 9.472, 19.579], [0.434, 5.36, 6.862], [0.163, 8.031, 6.168], [10.147, 8.427, 9.334], [0.386, 9.364, 10.475], [0.659, 1.246, 11.334], [2.816, 9.539, 13.355], [0.928, 6.899, 7.074], [2.892, 5.455, 8.652], [7.207, 5.324, 6.137], [4.682, 8.949, 16.02], [6.184, 9.617, 11.051], [2.347, 4.701, 11.12], [6.545, 0.984, 16.07], [10.331, 2.78, 18.169], [1.495, 0.35, 21.545], [10.239, 8.455, 23.555], [8.19, 3.96, 18.235], [3.172, 7.925, 18.166], [3.242, 1.766, 22.028], [3.79, 1.527, 12.88], [8.618, 1.358, 17.768], [6.743, 0.396, 23.5], [8.977, 6.457, 17.663], [10.24, 7.015, 22.031], [1.481, 6.782, 17.975], [6.758, 6.268, 19.821], [8.615, 5.547, 19.426], [4.99, 8.129, 21.741], [0.474, 8.689, 13.73], [1.52, 0.124, 19.395], [6.019, 4.022, 12.563], [4.991, 9.603, 23.13], [8.502, 5.601, 21.546], [3.241, 0.397, 23.501], [8.488, 8.127, 21.744], [3.241, 2.868, 18.454], [3.229, 6.794, 19.918], [3.202, 4.281, 19.833], [6.737, 8.455, 23.558], [4.991, 2.881, 21.738], [6.743, 5.646, 23.5], [4.992, 4.352, 23.128], [1.495, 5.382, 19.429], [10.319, 9.489, 19.638], [10.244, 5.646, 23.505], [3.242, 5.648, 23.503], [3.242, 8.457, 23.556], [8.502, 0.349, 21.546], [1.494, 5.6, 21.546], [10.244, 0.395, 23.503], [3.382, 7.671, 12.468], [10.229, 6.806, 19.896], [8.492, 2.878, 21.743], [1.623, 3.983, 17.89], [4.522, 6.478, 17.741], [10.139, 6.057, 14.481], [1.491, 8.128, 21.744], [4.631, 6.566, 13.49], [10.298, 8.051, 18.147], [3.24, 7.017, 22.03], [6.739, 7.016, 22.031], [1.492, 9.602, 23.13], [10.281, 4.252, 19.584], [5.213, 3.748, 18.404], [9.686, 0.26, 14.808], [4.996, 0.354, 21.545], [10.243, 3.205, 23.552], [8.492, 9.601, 23.13], [6.74, 3.207, 23.554], [1.494, 2.878, 21.741], [1.494, 4.351, 23.13], [8.479, 10.549, 19.413], [3.244, 3.206, 23.555], [6.721, 3.674, 16.012], [4.914, 5.507, 19.379], [6.741, 1.768, 22.03], [1.532, 9.349, 17.688], [6.676, 1.556, 19.656], [8.495, 4.352, 23.13], [5.114, 10.477, 19.444], [1.516, 1.522, 17.903], [6.852, 2.59, 17.732], [10.243, 1.765, 22.028], [4.993, 5.602, 21.544], [3.242, 1.516, 19.904], [7.102, 5.844, 14.575], [6.744, 9.519, 19.737], [4.675, 1.396, 17.674], [8.58, 9.181, 17.867], [1.377, 5.008, 13.005], [8.055, 9.838, 15.975], [9.461, 9.879, 12.709], [8.503, 5.064, 16.046], [5.406, 4.572, 14.469], [9.89, 3.322, 16.153], [10.366, 8.266, 16.06], [10.196, 2.21, 14.48], [1.604, 9.722, 15.398], [1.779, 1.584, 14.611], [8.579, 8.299, 14.184], [3.278, 8.151, 15.906], [8.929, 7.746, 10.172], [10.246, 1.523, 19.852], [3.029, 3.933, 13.924], [6.649, 7.49, 13.471]]}, "notes_on_the_results": {"known_limit": "Where our DFT code holds a lanthanide's 4f shell in the core, it uses pslibrary's PAW files with an added f projector. That projector was set by agreement with VASP, so a repeat in VASP isn't wholly independent. "}, "run_times": ["melt and quench of 2 cells with the learned potential PET-MAD, 64 runs (164 atoms): 1,991 to 6,834 s each on 4 vCPUs (AMD EPYC, Intel Xeon).", "r²SCAN relaxation in our DFT code, 128 runs (164 atoms): 151 to 884 s each on 16 vCPUs (AMD EPYC, Intel Xeon).", "HSE06 single point in our DFT code, 4 runs (164 atoms): 485 to 964 s each on 16 vCPUs (AMD EPYC, Intel Xeon)."]}